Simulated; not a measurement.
{"formula": "VRuAs", "space_group": "F-43m", "property": "point defect", "of": {"defect": "As vacancy"}, "method": {"name": "HSE06 supercell at one k-point, with the atoms held where r²SCAN left them after a search in PBEsol, and corrected for its size", "program": "VASP 6.6.1, with our DFT code for the band gap and the permittivities, and pydefect 0.10.1 for the correction"}, "notes": ["Charges from +3 to −1 were calculated, in a supercell of 48 atoms whose images lie 10.0 Å apart. There, at one mean-value k-point, away from Γ, VASP relaxed ten defect structures with PBEsol, and then, with r²SCAN, the best at each charge that the defect held. A relaxation stops, often at its first step in the second functional, once it is predicted to gain under 4 meV more in the first or 8 meV in the second, and that gain is counted. One that runs out of steps may have up to 50 meV left. The size correction (after Kumagai and Oba) uses a static permittivity of 45."], "caution": "Some of these results are doubtful; see the notes after them.", "values": {"host_band_gap_eV": 1.16}, "structure": {"cell": {"a": 5.75}, "sites": [["V", "4a", 0, 0, 0], ["Ru", "4c", 0.25, 0.25, 0.25], ["As", "4b", 0.5, 0.5, 0.5]], "relaxed_in": "r²SCAN", "starting_structure": "a calculated one from the Open Quantum Materials Database"}, "ground_state": {"method": "r²SCAN", "program": "our DFT code", "energy_above_hull_meV_per_atom": 0, "magnetic_order": "none"}, "notes_on_the_results": {"notes": ["VASP then ran HSE06 on three of the defect's structures and on the perfect cell, with the atoms held. Those are the states that were stable in r²SCAN or might become so, and the hybrid hasn't tested any other charge. The valence-band top is the perfect cell's highest level, moved by r²SCAN's step from its k-point to the true top, and the gap of 1.2 eV is HSE06's by our DFT code.", "The study in r²SCAN has these doubts. A separate search, for the crystal's doping limits, found this defect lower, with a formation energy at the valence-band top of 5.85 eV at a charge of −2 and 7.30 eV at −3. So which charges are stable isn't settled, nor is any level or energy that this undercuts. The hybrid ran only on its structures, so a level beside a charge of +1, 0, −2 and −3 isn't settled here either.", "A carrier that is widely spread in r²SCAN isn't shown to be localised in the hybrid. In so small a cell its exchange with itself and the size correction then make its level too deep, so that isn't settled.", "A charge of −1 isn't counted, since its last carriers may belong to the host, and stay near the defect only in so small a cell. But it may be a real state of the defect.", "As the Fermi level rises through the gap, the defect's charge seems to go from +1 to 0, then −1. (+1/0) isn't settled, and came out 0.43 eV above the valence-band top and 0.74 eV below the conduction-band bottom. (0/−1) isn't settled, and came out 1.08 eV above the valence-band top and 0.08 eV below the conduction-band bottom.", "Counting from the valence-band top, the study from r²SCAN's energies, in the same gap, has (+1/0) at 1.11 eV. Not all of that study's levels are settled.", "At a charge of +1, its 4 nearest Ru (at first 2.49 Å away) move about 0.25 Å inwards, and its 6 nearest V (at first 2.87 Å away) move about 0.05 Å outwards. At a charge of 0, with one unpaired electron and 64% of the atoms' spin on four V and one Ru, its 4 nearest Ru (at first 2.49 Å away) move about 0.2 Å inwards, and its 6 nearest V (at first 2.87 Å away) move about 0.05 Å outwards. At a charge of −1, its 4 nearest Ru (at first 2.49 Å away) move about 0.15 Å inwards, and its 6 nearest V (at first 2.87 Å away) move about 0.05 Å outwards.", "At a charge of 0 the host's own atoms have taken moments in the hybrid, which the runs without spin lack. That can make it far too stable, so these levels and energies can't be trusted. This method has missed carriers that trap themselves on low-spin Co in its oxides, so it may miss one on Ru here, and a level near a band edge may in truth be deeper.", "The remaining notes are on the crystal's structure and ground state.", "Learned potentials relaxed some other structures of this formula and put them higher, and DFT didn't calculate them, so one may still be lower.", "In r²SCAN, a gap as narrow as this crystal's is often half the real one, or less."], "on_the_method": {"known_error": "This sort of defect wasn't checked systematically, but donors' levels deeper than 0.1 eV were 0.3 eV from measured ones on average, and anion vacancies' 0.5 eV."}}, "run_times": {"this_property": ["Our DFT code, r²SCAN single point (3 atoms, 6×6×6 k-mesh): 5 s on 4 vCPUs (AMD EPYC).", "Our DFT code, HSE06 single point with band energies (3 atoms, 7×7×7 k-mesh, bands at 7 k-points): 45 s on 16 vCPUs (AMD EPYC).", "Our DFT code, r²SCAN single point with band energies (3 atoms, 7×7×7 k-mesh, bands at 4 k-points): 5 s on 4 vCPUs (AMD EPYC).", "Our DFT code, r²SCAN DFPT Γ-point phonons, permittivity and Born charges with their ground state (3 atoms, 8×8×8 k-mesh, further k-points of its own for the field's response): 19 s on 4 vCPUs (AMD EPYC).", "pydefect, finite-size charge corrections, 12 runs: 2 to 3 s each on 4 vCPUs (AMD EPYC), summing to 26 s.", "Its runs, timed or not, include those on the perfect crystal, and the semilocal search for the defect's structures."]}}